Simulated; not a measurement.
{"formula": "Pd2VSe3", "space_group": "P2_1/m", "property": "relaxed structure and formation energy", "method": {"name": "r²SCAN+rVV10", "program": "dft", "known_error": "On layered crystals in our tests, it missed measured formation enthalpies by 0.08 eV per atom and volumes by 1.9% on average. Its competing phases and elements may have used any of our builds. Put on one zero, their energies agreed within 0.13 meV per atom in nine of ten, but about one magnetic run in fifty ended in another state."}, "notes": ["The hull is built from a list of measured and predicted phases of these elements, in the same method. Most of those were relaxed by a learned potential and then loosely by DFT, which in a few left the potential's cell as it was.", "In our tests the cohesive energies of 22 transition metals missed by 0.4 eV per atom on average, and a compound carries its elements' errors in proportion.", "The states at the Fermi level are averaged over about 0.1 eV.", "A label such as Pd1 counts that element's sites, in the structure's order.", "The formation energy is relative to fcc Pd (ferromagnetic in r²SCAN+rVV10, unlike the real metal; the moments lower that metal by about 10 meV per Pd atom), bcc V and trigonal Se.", "Our list of phases has no other structure of this formula, so none was compared.", "Without a U, r²SCAN+rVV10 can turn an insulating sulfide or selenide with moments into a metal, as r²SCAN did GaV₄S₈ in our tests, though most such metals had no gap in HSE06 either."], "caution": "Some of these results are doubtful; see the notes after them.", "values": {"formation_energy_eV_per_atom": -0.451, "energy_above_hull_meV_per_atom": 180, "cohesive_energy_eV_per_atom": 4.11, "band_gap_eV": 0.0, "states_at_fermi_level_per_eV_per_atom": 0.6, "unenhanced_sommerfeld_coefficient_mJ_per_K2_per_mol_of_atoms": 1.41, "density_g_per_cm3": 7.07, "volume_Å3_per_atom": 19.61, "magnetic_order": "antiferromagnetic", "kind_of_order_is_decided_in_this_method": false, "net_moment_μB_per_formula_unit": 0.0, "dimensions_of_bonding": 2, "is_polar": false, "nearest_neighbours_Å": {"V–Se": 2.41, "Pd–Se": 2.46}, "neighbours": {"Pd1": "4 Se (3 at 2.49 and 1 at 2.91 Å), 2 Pd at 2.73 Å and 3 V (1 at 2.78 and 2 at 2.93 Å)", "Pd2": "4 Se (2 at 2.46, 1 at 2.49 and 1 at 2.63 Å), 2 Pd at 2.81 Å and 2 V at 2.82 Å", "V": "5 Se (1 at 2.41, 2 at 2.54 and 2 at 2.56 Å) and 5 Pd (1 at 2.78, 2 at 2.82 and 2 at 2.93 Å)", "Se1": "1 V at 2.41 Å and 3 Pd (2 at 2.46 and 1 at 2.63 Å)", "Se2": "3 Pd (2 at 2.49 and 1 at 2.91 Å) and 2 V at 2.56 Å", "Se3": "2 Pd at 2.49 Å and 2 V at 2.54 Å"}, "shortest_distances_of_other_pairs_Å": {"V–V": 3.49}, "lowest_mixture_of_other_formulas": [{"formula": "Pd17Se15", "space_group": "Pm-3m", "share_of_atoms": 0.528, "formation_energy_eV_per_atom": -0.371, "structure_is_from": "the Materials Project"}, {"formula": "V3Se4", "space_group": "C2/m", "share_of_atoms": 0.389, "formation_energy_eV_per_atom": -1.055, "structure_is_from": "the Materials Project"}, {"formula": "Pd7Se4", "space_group": "P2_12_12", "share_of_atoms": 0.083, "formation_energy_eV_per_atom": -0.303, "structure_is_from": "the Materials Project"}], "energy_above_that_mixture_meV_per_atom": 180}, "structure": {"cell": {"a": 7.052, "b": 3.491, "c": 9.632, "beta": 97.1}, "sites": [["Pd", "2e", 0.0932, 0.25, 0.4233], ["Pd", "2e", 0.6273, 0.25, 0.0787], ["V", "2e", 0.2099, 0.25, 0.7094], ["Se", "2e", 0.5421, 0.25, 0.8047], ["Se", "2e", 0.6899, 0.25, 0.462], ["Se", "2e", 0.9736, 0.25, 0.1692]], "relaxed_in": "r²SCAN+rVV10", "before_relaxation": {"source": "a calculated one from the Alexandria database", "space_group": "P2_1/m", "cell": {"a": 7.46, "b": 3.497, "c": 9.911, "beta": 100.38}, "sites": [["Pd", "2e", 0.0877, 0.25, 0.4278], ["Pd", "2e", 0.6233, 0.25, 0.0811], ["V", "2e", 0.2139, 0.25, 0.7062], ["Se", "2e", 0.5353, 0.25, 0.8061], ["Se", "2e", 0.6922, 0.25, 0.4602], ["Se", "2e", 0.9577, 0.25, 0.176]]}}, "notes_on_the_results": {"notes": ["DFT reaches this structure both by itself and after a learned potential has taken the relaxation's first steps. No distortion of lower symmetry was looked for, except any that an order of spins or orbitals brings, so the crystal may be unstable against one.", "Through its 4 Se, Pd1 shares edges with 2 Pd and 3 V, and corners with 3 Pd (Pd–Se–Pd 89 to 123°) and 2 V. Through its 4 Se, Pd2 shares edges with 2 Pd and 2 V, and corners with 3 Pd (Pd–Se–Pd 90 to 123°) and 1 V. Through its 5 Se, V shares edges with 5 Pd and 2 V, and corners with 3 Pd.", "The strongest bonds, judged by their lengths, form layers, and the shortest contact between those is Se–Se at 3.35 Å.", "The magnetic order is undecided, since the lowest states are too close to rank with confidence. DFT often gives a metal weak moments that the real one lacks, so this one's may not be real."]}, "run_times": {"relaxation_and_ground_state": ["The learned potential PET-OMat, first guess at the structure, which DFT may not use (12 atoms): 11 s on 4 vCPUs (AMD EPYC).", "r²SCAN+rVV10 single point, 2 runs (12 atoms, 36 k-points, spin-polarised): 26 to 27 s each on 4 vCPUs (Intel Xeon).", "r²SCAN+rVV10 single point, 18 runs (light settings): from 9 s (12 atoms, 200 k-points) to 3.1 min (24 atoms, 96 k-points, spin-polarised) on 16 vCPUs, summing to 15 min.", "r²SCAN+rVV10 relaxation, 11 runs (spin-polarised): from 15 s (12 atoms, 60 k-points, 2 steps) to 3.8 min (24 atoms, 72 k-points, 10 steps) on 16 vCPUs, summing to 15 min.", "r²SCAN+rVV10 single point (24 atoms, 96 k-points, spin-polarised, light settings): 6.2 min on 16 vCPUs (Intel Xeon).", "r²SCAN+rVV10 single point with band energies (24 atoms, 200 k-points, bands at 168 k-points, spin-polarised): 3.6 min on 16 vCPUs (Intel Xeon).", "Together these used 11 vCPU-hours."]}}